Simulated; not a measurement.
{"formula": "Cs3Tb3NpS8", "space_group": "R-3m", "property": "magnetic ground state among collinear orders", "method": {"name": "r²SCAN+rVV10", "program": "our DFT code", "known_error": "On compounds of Ce, Yb and the actinides in our tests, it told rightly whether a magnet has a net moment or is an antiferromagnet in 29 of 41, and gave moments to 30 of 43 that have no magnetic order."}, "notes": ["The moments are spins alone, and a site's is that within a sphere whose radius is about 0.4 of its atom's shortest bond.", "The values with spin–orbit coupling rest on a further run, with no atom moved and the spins started along c. All the others leave it out. That run, and the one without it on the same k-points, are VASP's in r²SCAN, since our DFT code can't add it with our PAW files that hold 4f electrons in the core. VASP's hold them there too. A small change in an actinide's spin doesn't show that the coupling matters little.", "Tb is calculated as trivalent, with its 4f electrons held in the core, so their moment and levels are left out. Its PAW file is pslibrary's, regenerated with an added f projector that was set by agreement with VASP.", "A partly filled 5f shell has several states in r²SCAN, and a calculation can end in one that is up to 0.1 eV per atom above the lowest, with another gap and another ranking of the magnetic orders.", "The moments on neptunium are the spins alone, without the orbital moment, which opposes the spin and is usually as large or larger. The real moments on neptunium, and their order, may be quite different, or they may vanish.", "r²SCAN puts the filled 5f levels of neptunium too high and the empty ones too low, so the real gap may be much wider than r²SCAN's.", "The ground state's values with spin–orbit coupling are our DFT code's without it, plus the changes that VASP finds in r²SCAN, since our DFT code can't add it with our PAW files that hold 4f electrons in the core.", "The nearest spins form triangles, whose three spins can't all be opposed. So a non-collinear order, which this search leaves out, may be lower."], "caution": "Some of these results are doubtful; see the notes after them.", "structure": {"cell": {"a": 8.056, "c": 24.466}, "sites": [["Cs", "9d", 0.5, 0, 0.5], ["Tb", "9e", 0.5, 0, 0], ["Np", "3a", 0, 0, 0], ["S", "6c", 0, 0, 0.2729], ["S", "18h", 0.1637, 0.8363, 0.0601]], "relaxed_in": "r²SCAN+rVV10", "starting_structure": "a calculated one from the Alexandria database"}, "values": {"magnetic_order_without_4f_moments": "antiferromagnetic", "kind_of_order_is_decided_in_this_method": true, "net_moment_without_4f_moments_μB_per_formula_unit": 0.0, "site_moments_without_4f_moments_μB": {"Np": [2.93, -2.93]}, "with_spin_orbit": {"sizes_of_spin_moments_without_4f_moments_μB": {"Np": 2.81}}, "without_it_on_the_same_k_points": {"sizes_of_spin_moments_without_4f_moments_μB": {"Np": 2.92}}, "list_of_orders": [{"order": "the ground state's order (spins opposed in 2/3 of the Np–Np pairs at 8.06 Å and 1/3 at 9.39 Å)", "energy_meV_per_magnetic_atom": -1.2}, {"order": "spins opposed in 2/3 of the Np–Np pairs at 8.06 Å and 2/3 at 9.39 Å", "energy_meV_per_magnetic_atom": -1.1}, {"order": "parallel spins", "energy_meV_per_magnetic_atom": 0}, {"order": "spins opposed in none of the Np–Np pairs at 8.06 Å and all at 9.39 Å", "energy_meV_per_magnetic_atom": 0.1}]}, "ground_state": {"method": "r²SCAN+rVV10", "program": "our DFT code", "energy_above_hull_meV_per_atom": 11}, "notes_on_the_results": {"notes": ["By their coarse meshes of k-points, the list's energies can be several meV off.", "Spins are opposed in 2/3 of the Np–Np pairs at 8.06 Å and in 1/3 at 9.39 Å. The spins form alternating (101) layers, 6.7 Å apart. With its spins parallel, the net moment is 3.00 μB per formula unit, which counts the spin outside the spheres too. The spins lie 8.1 Å or more apart and hardly couple, so they would be paramagnetic at all but the lowest temperatures.", "This is the lowest state found from five collinear starts. The list's distances and energies, per Np, are from rougher runs with fewer k-points, on the structure relaxed from parallel spins. With the full k-points, and relaxed only where that promised a gain, this state lies 1.2 meV per Np below parallel spins. Relaxing this order promised next to no gain, so its structure is the one to which the parallel start relaxed. The list leaves out the state without moments, which lies at +1997.", "The ground state's band edges weren't searched for again with spin–orbit coupling, so its gap with that may be too wide."]}}